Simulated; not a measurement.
{"material": "amorphous Sn₃₉Zn₃₁In₃₀ oxide", "family": "amorphous oxide semiconductors", "design": {"base": "Sn", "second": "Zn", "second_percent": 31, "third": "In", "third_percent": 30, "fourth": null, "fourth_percent": 0}, "nominal_atomic_percent": {"In": 11.81, "O": 60.63, "Sn": 15.35, "Zn": 12.2}, "method": "One cell of this glass, which learned potentials quenched from the melt and DFT then relaxed. One cell's values scatter about the glass's. Springs kept the hot anions from pairing. So fast a quench leaves more disorder than a real glass has, and the composition may really crystallise or unmix. VASP then calculated the cells in r²SCAN+rVV10 at one k-point, without spin. A cell counts as relaxed if no force is over 0.15 eV/Å. A learned potential proposes how the ions follow a strain or a field, and directions in which it slides are pinned. That can leave one cell's modulus a fifth too high. The moduli are Voigt's averages, an upper bound. Neighbours are counted within 1.32 times the cation's usual distance to its three nearest anions, and their means are over the cations. The mean bond length averages each kind of bond's median. The formation energy is from the elements' crystals and molecules, whose runs had their own cutoff and k-meshes, with no correction. The electrons' responses are plain r²SCAN's. ε∞ is from our DFT code, by perturbation theory on a 3×3×3 mesh, with the cells as VASP had relaxed them. The ions' part of κ is VASP's, with Born charges from a finite field at one k-point. The spectrum is VASP's, of independent electrons on a 3×3×3 mesh, with the empty bands raised by HSE06's shift. Tauc's line is fitted where α is 30,000 to 200,000 per cm, and no gap is given where it ends well below the cells' lowest transitions. The index is at 633 nm, from our DFT code's ε∞, with that spectrum's dispersion.", "check_against_measurements": {"summary": "Against measurements on dense films and bulk glasses of oxides and oxynitrides, this method's mean error, and its root-mean-square error in a change, were: density 1% low and 5% (45 cases); Young's modulus 18% low and 21% (29 cases); index 1% high and 3% (34 cases); dielectric constant κ 3% low and 37% (76 cases); Tauc gap 13% low and 23% (31 cases, and 1 with no value). Over amorphous materials of all sorts, they were 1% high and 2% for 50 bond lengths, and 1% high and 13% for 53 coordination numbers. No formation energy or thermal conductivity was compared. Those cases had ε∞ from VASP's finite field at one k-point, so the index and κ with our DFT code's ε∞ haven't been compared with measurements.", "properties": {"density": {"bar": "met", "least_change_taken_as_resolved": "12%"}, "Young's modulus": {"bar": "missed, with an error in a change of 21% (23% among films), against a bar of 11% and 64% for predicting no change", "least_change_taken_as_resolved": "26%"}, "refractive index": {"bar": "missed, with an error in a change of 4.1% among films, against a bar of 3.5% and 19% for predicting no change", "least_change_taken_as_resolved": "7%"}, "dielectric constant κ": {"bar": "missed, with an error in a change of 37% (45% among films), against a bar of 15% and 90% for predicting no change", "least_change_taken_as_resolved": "57%"}, "mean bond length": {"bar": "missed, with an error in a change of 2.7% among films, against a bar of 2% and 22% for predicting no change", "least_change_taken_as_resolved": "4%"}, "mean coordination number": {"bar": "missed, with an error in a change of 13% (15% among films), against a bar of 10% and 69% for predicting no change", "least_change_taken_as_resolved": "17%"}}}, "atoms_in_the_cell": {"In": 12, "O": 60, "Sn": 15, "Zn": 12}, "density_g_per_cm3": 6.515, "youngs_modulus_gpa": 105.854, "mean_coordination": 5.256, "mean_bond_length_angstrom": 2.075, "formation_energy_ev_per_atom": -1.714, "static_dielectric_constant": 15.346, "refractive_index": 2.177, "bulk_modulus_gpa": 99.313, "shear_modulus_gpa": 40.025, "electronic_dielectric_constant": 4.425, "hse06_gap_between_levels_at_gamma_ev": 2.098, "failures": [], "structure_from_the_learned_potential": {"cubic_cell_side_angstrom": 10.798, "positions_angstrom": {"In": [[6.695, 6.921, 10.452], [8.127, 7.612, 2.843], [0.786, 5.508, 2.582], [4.423, 1.796, 6.177], [8.108, 9.882, 10.599], [0.249, 3.973, 6.265], [6.687, 8.203, 7.527], [10.291, 7.11, 0.026], [0.7, 8.557, 4.941], [4.546, 4.576, 8.46], [1.428, 0.927, 7.05], [8.69, 10.189, 5.066]], "O": [[8.551, 5.961, 10.646], [7.029, 6.296, 8.456], [4.738, 1.406, 3.912], [2.604, 2.538, 10.495], [1.508, 2.405, 5.592], [7.149, 6.815, 5.741], [9.502, 8.503, 9.377], [10.745, 5.433, 9.207], [5.119, 8.882, 6.444], [6.524, 8.871, 9.654], [3.04, 0.157, 5.847], [9.198, 4.877, 6.841], [7.828, 2.772, 1.928], [4.466, 9.545, 3.383], [5.456, 0.941, 7.852], [8.547, 1.757, 7.167], [4.507, 5.909, 6.84], [10.75, 10.341, 5.956], [3.397, 6.756, 1.951], [0.508, 2.848, 8.131], [9.806, 3.21, 4.623], [0.573, 7.488, 1.864], [9.639, 0.154, 0.693], [1.643, 8.713, 7.753], [7.997, 0.912, 9.589], [0.036, 0.149, 8.558], [1.582, 9.674, 3.282], [7.466, 0.901, 4.449], [2.308, 1.822, 2.8], [5.582, 2.823, 9.91], [4.057, 0.319, 0.185], [6.571, 10.648, 1.327], [3.779, 8.357, 10.294], [7.299, 5.668, 2.398], [7.195, 3.951, 4.65], [6.188, 3.752, 7.297], [8.356, 3.389, 9.3], [4.951, 5.693, 10.691], [10.638, 2.519, 10.604], [2.741, 0.159, 8.579], [1.609, 5.091, 0.677], [4.383, 3.695, 5.207], [10.218, 3.902, 2.105], [7.08, 9.071, 3.977], [9.578, 6.064, 3.779], [2.267, 4.713, 3.778], [5.006, 6.266, 4.155], [3.488, 2.774, 7.864], [9.762, 8.935, 3.734], [4.923, 3.929, 2.093], [2.687, 5.286, 9.124], [6.101, 7.744, 1.512], [1.372, 7.531, 9.98], [1.406, 10.18, 0.589], [10.377, 0.846, 2.939], [1.461, 5.565, 6.463], [10.366, 7.611, 6.463], [2.629, 7.809, 4.985], [9.043, 8.508, 1.202], [8.261, 9.475, 6.976]], "Sn": [[2.989, 6.498, 10.783], [5.268, 5.966, 2.169], [10.727, 9.677, 1.998], [8.757, 5.238, 8.739], [1.257, 3.891, 9.856], [3.612, 3.224, 3.432], [9.628, 2.001, 1.46], [6.106, 10.77, 3.237], [9.721, 1.783, 8.927], [8.581, 4.329, 3.24], [6.928, 2.192, 8.391], [10.161, 9.231, 7.668], [5.959, 5.128, 5.689], [2.162, 9.406, 9.689], [4.007, 1.517, 9.378]], "Zn": [[3.027, 5.842, 5.401], [2.966, 8.266, 3.022], [5.169, 9.49, 0.407], [8.169, 2.477, 5.459], [3.257, 9.075, 6.553], [9.043, 6.436, 5.691], [5.458, 8.13, 4.717], [6.215, 2.955, 0.913], [3.035, 0.137, 3.872], [0.567, 1.994, 4.027], [2.386, 1.06, 0.996], [1.258, 6.643, 8.0]]}}, "structure_relaxed_by_dft": {"cubic_cell_side_angstrom": 10.771, "positions_angstrom": {"In": [[6.687, 6.901, 10.429], [8.108, 7.598, 2.866], [0.785, 5.503, 2.582], [4.406, 1.815, 6.17], [8.072, 9.855, 10.591], [0.261, 3.957, 6.236], [6.675, 8.175, 7.504], [10.256, 7.081, 0.026], [0.7, 8.534, 4.942], [4.569, 4.579, 8.465], [1.426, 0.917, 7.026], [8.679, 10.204, 5.048]], "O": [[8.524, 5.92, 10.629], [7.0, 6.257, 8.428], [4.717, 1.419, 3.905], [2.604, 2.531, 10.48], [1.526, 2.395, 5.563], [7.143, 6.806, 5.706], [9.443, 8.456, 9.351], [10.717, 5.412, 9.175], [5.114, 8.863, 6.425], [6.504, 8.842, 9.624], [3.045, 0.159, 5.84], [9.171, 4.837, 6.817], [7.809, 2.762, 1.917], [4.451, 9.536, 3.353], [5.444, 0.935, 7.827], [8.553, 1.732, 7.142], [4.517, 5.916, 6.848], [10.729, 10.327, 5.947], [3.378, 6.74, 1.937], [0.516, 2.828, 8.1], [9.782, 3.208, 4.602], [0.565, 7.477, 1.862], [9.632, 0.146, 0.682], [1.643, 8.698, 7.726], [7.982, 0.89, 9.559], [0.043, 0.126, 8.561], [1.574, 9.653, 3.277], [7.437, 0.932, 4.441], [2.278, 1.822, 2.791], [5.58, 2.814, 9.884], [4.047, 0.301, 0.186], [6.565, 10.663, 1.317], [3.773, 8.322, 10.239], [7.28, 5.665, 2.382], [7.165, 3.948, 4.615], [6.194, 3.726, 7.261], [8.344, 3.366, 9.28], [4.941, 5.667, 10.658], [10.617, 2.515, 10.578], [2.738, 0.171, 8.557], [1.593, 5.082, 0.674], [4.368, 3.71, 5.201], [10.199, 3.89, 2.087], [7.063, 9.075, 3.967], [9.566, 6.049, 3.765], [2.262, 4.71, 3.768], [4.988, 6.255, 4.14], [3.486, 2.789, 7.856], [9.738, 8.903, 3.743], [4.896, 3.917, 2.082], [2.683, 5.274, 9.089], [6.064, 7.739, 1.506], [1.354, 7.523, 9.961], [1.406, 10.144, 0.592], [10.305, 0.823, 2.959], [1.459, 5.548, 6.442], [10.351, 7.58, 6.475], [2.624, 7.786, 4.97], [8.999, 8.474, 1.205], [8.238, 9.454, 6.944]], "Sn": [[2.972, 6.48, 10.745], [5.248, 5.949, 2.158], [10.7, 9.64, 1.998], [8.732, 5.211, 8.716], [1.263, 3.879, 9.824], [3.592, 3.217, 3.43], [9.608, 1.991, 1.458], [6.088, 10.767, 3.227], [9.71, 1.763, 8.91], [8.559, 4.319, 3.219], [6.923, 2.168, 8.365], [10.12, 9.208, 7.659], [5.95, 5.127, 5.676], [2.159, 9.389, 9.661], [4.005, 1.515, 9.36]], "Zn": [[3.034, 5.83, 5.4], [2.958, 8.247, 3.01], [5.151, 9.442, 0.436], [8.14, 2.503, 5.463], [3.258, 9.048, 6.541], [9.036, 6.414, 5.684], [5.43, 8.127, 4.688], [6.194, 2.939, 0.917], [3.013, 0.138, 3.873], [0.558, 1.981, 4.009], [2.377, 1.047, 1.004], [1.245, 6.634, 7.971]]}}, "run_times": ["r²SCAN response to a field in our DFT code, 4 runs (99 to 104 atoms): 29 to 34 s each on one H100."]}